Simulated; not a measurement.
{"formula": "CsBi2", "space_group": "Fd-3m", "property": "relaxed structure and ground state", "method": {"name": "SCAN", "program": "VASP 6.6.1", "in_general": "The crystal is relaxed with density functional theory in VASP, a plane-wave PAW code, using SCAN, a meta-GGA functional, with spin. DFT starts from a learned potential's guess (PET-MAD or PET-OMat) where that lies near the starting structure, and from the starting structure too where the guess goes far. A few collinear magnetic orders are tried wherever a moment survives, and the relaxation keeps the starting symmetry unless such an order lowers it. All this is at 0 K, for perfectly ordered crystals, without zero-point energy, spin–orbit coupling, a Hubbard U or long-range dispersion forces. VASP gives the energies, forces and stresses, and our own optimiser moves the atoms and the cell, with the stress corrected for the finite cutoff."}, "structure": {"origin_choice": 2, "cell": {"a": 9.703}, "sites": [["Cs", "8a", 0.125, 0.125, 0.125], ["Bi", "16d", 0.5, 0.5, 0.5]], "relaxed_in": "SCAN", "starting_structure": "a calculated one from the Materials Project", "before_relaxation": {"space_group": "Fd-3m", "origin_choice": 2, "cell": {"a": 9.759}, "sites": [["Cs", "8a", 0.125, 0.125, 0.125], ["Bi", "16d", 0.5, 0.5, 0.5]]}}, "values": {"volume_Å3_per_atom": 38.06, "density_g_per_cm3": 8.01, "formation_energy_eV_per_atom": -0.375, "band_gap_eV": 0.0, "magnetic_order": "none"}, "notes_on_the_results": {"notes": ["Relaxed CsBi₂: space group Fd-3m, 6 atoms in the primitive cell, 38.06 Å³ per atom, 8.01 g/cm³", "Neighbours: Cs has 12 Bi at 4.02 Å and 4 Cs at 4.20 Å. Bi has 6 Bi at 3.43 Å and 6 Cs at 4.02 Å.", "Formation energy: −0.375 eV per atom, from bcc Cs (space group Im-3m) and rhombohedral Bi (space group R-3m).", "The final k-mesh (8×8×8) was chosen by PBEsol single points in another DFT code, our DFT code, as the coarsest of those tried that came within 3 meV per atom and 0.03 GPa of a run with 27,000 points. A metal's energy can swing from one mesh to the next, so the next finer ones needn't come as near.", "Magnetism: no moments survive from a start with parallel spins.", "Band gap (SCAN): none, so it is a metal. The density of states at the Fermi level, averaged over about 0.1 eV, is 0.44 per eV per atom. It comes from the bands on a denser k-mesh, of about 3,000 points, which leaves it uncertain by about 5%."]}, "run_times": {"this_calculation": ["The learned potential PET-OMat, finite-difference Hessian to precondition DFT's relaxation, 2 runs (6 atoms): 8 to 10 s each on 4 vCPUs (Intel Xeon).", "Our DFT code, PBEsol single point, 5 runs (6 atoms): from 6 s (8×8×8 k-mesh) to 3.3 min (30×30×30 k-mesh) on 4 vCPUs (Intel Xeon), summing to 3.9 min."]}}